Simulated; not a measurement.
{"material": "amorphous Si₄₆Te₅₄", "nominal_atomic_percent": {"Si": 46.0, "Te": 54.0}, "how_its_cells_were_made": "A learned potential (a NEP) cooled 6 melts of about 100 atoms (starting temperature 1200 K) at 0.7 K/ps, under 0.3 GPa, and another, PET-MAD, annealed them. VASP, in r²SCAN+rVV10 without spin, then relaxed each glass's atoms and volume at 0 K. The melts were cooled under a load, which was chosen to bring six trial glasses near their measured densities. So fast a quench leaves more disorder than a real glass has, and the composition may really crystallise or unmix.", "cell": "Number 5 of 6. One cell's values scatter about the glass's.", "atoms_in_the_cell": {"Si": 46, "Te": 54}, "structure": {"method": "A learned potential's quench, last relaxed in r²SCAN+rVV10 by our DFT code.", "cubic_cell_side_angstrom": 14.871, "positions_angstrom": {"Si": [[0.84, 6.2, 4.41], [7.52, 9.77, 4.23], [12.26, 0.32, 10.68], [6.87, 10.47, 7.88], [8.85, 13.69, 11.82], [8.02, 2.04, 5.05], [13.39, 11.43, 4.92], [13.3, 10.04, 8.51], [8.95, 13.32, 9.48], [4.67, 7.24, 4.33], [5.55, 9.73, 11.65], [5.07, 9.59, 13.92], [5.88, 8.3, 7.98], [0.47, 0.86, 13.87], [14.68, 3.07, 4.53], [8.99, 1.16, 12.18], [1.17, 6.95, 11.16], [14.22, 7.87, 5.16], [14.03, 14.7, 4.65], [6.32, 1.28, 8.8], [5.44, 12.02, 11.22], [8.53, 9.57, 0.65], [13.67, 6.81, 10.8], [8.47, 1.69, 14.4], [12.66, 13.56, 12.37], [1.75, 3.51, 11.99], [7.15, 6.62, 6.83], [5.7, 12.21, 8.91], [4.44, 12.13, 5.57], [4.0, 0.97, 13.29], [7.6, 4.62, 3.5], [6.86, 2.82, 7.05], [4.42, 10.46, 2.23], [7.19, 13.64, 5.96], [4.77, 8.16, 10.07], [1.09, 1.28, 11.62], [6.05, 5.55, 5.09], [8.26, 5.71, 1.51], [0.3, 4.7, 13.4], [5.85, 8.72, 2.97], [7.11, 7.76, 1.24], [7.06, 14.0, 8.27], [6.86, 11.08, 14.63], [6.9, 12.87, 12.9], [6.68, 11.36, 5.72], [3.2, 0.26, 11.22]], "Te": [[2.94, 10.29, 0.19], [11.19, 2.29, 11.8], [7.96, 9.1, 12.18], [12.21, 6.32, 5.32], [11.31, 7.08, 7.8], [2.74, 6.61, 2.81], [10.99, 14.56, 8.59], [9.13, 10.81, 8.99], [2.34, 9.0, 10.24], [8.36, 4.7, 8.01], [6.19, 0.12, 14.33], [1.65, 6.83, 13.64], [7.93, 6.8, 10.55], [9.24, 14.7, 5.01], [9.46, 10.55, 2.82], [3.85, 8.45, 6.4], [9.56, 0.34, 1.14], [11.66, 10.77, 6.64], [2.48, 14.63, 0.05], [3.77, 1.32, 8.99], [12.89, 5.2, 9.01], [1.07, 4.44, 6.2], [4.67, 3.79, 6.28], [10.61, 12.17, 12.77], [6.05, 12.34, 1.83], [12.85, 1.8, 5.74], [5.29, 5.8, 10.75], [8.83, 7.94, 5.45], [14.1, 9.61, 3.33], [7.01, 2.26, 11.02], [10.66, 6.54, 1.7], [3.85, 3.48, 13.44], [10.6, 8.39, 14.54], [9.77, 3.78, 4.49], [2.73, 11.27, 3.92], [3.02, 12.64, 11.52], [0.11, 3.01, 0.36], [5.39, 7.12, 14.43], [12.48, 13.19, 3.34], [14.51, 12.14, 9.36], [0.96, 1.1, 3.43], [0.26, 12.91, 6.09], [0.26, 8.71, 7.35], [5.02, 14.56, 5.0], [14.08, 4.94, 2.89], [13.2, 14.61, 14.57], [3.39, 12.12, 7.89], [6.52, 2.38, 3.01], [14.53, 11.96, 12.12], [2.15, 4.94, 9.93], [12.38, 8.99, 10.69], [7.84, 4.21, 14.29], [14.38, 1.29, 9.65], [12.86, 5.59, 12.89]]}}, "density": {"method": "The volume that VASP's r²SCAN+rVV10 gave after the learned potential's quench.", "known_error": "It was about 4% under the measured density in 32 chalcogenide glasses and films.", "g_per_cm3": 4.13}, "thermal_conductivity": {"method": "Calculated by the harmonic theory of Allen and Feldman, in r²SCAN+rVV10 without spin, by our plane-wave PAW DFT code. That relaxed the cell's atoms again at its volume, to 0.003 eV/Å, and found its force constants by perturbation theory, at 300 eV and Γ. They were interpolated to 4×4×4 wavevectors, with the long-ranged forces of the Born charges. A mode's diffusivity sums its couplings to the others by the heat flux, and we gave that sum's delta function a Gaussian's standard deviation of 0.44 meV, which is four spacings of the lower half of the modes. The modes have Bose–Einstein statistics, and the structure is frozen at every temperature. Anharmonicity, the long free paths of sound waves, any electrons' heat and a film's interfaces are left out.", "known_error": "It usually reads low, and it failed its check on changes. For about 35 chalcogenide glasses and films at room temperature, it gave a median of about 0.75 of the measured value, and 0.6 to 1.15 for eight in ten. Most bulk selenides read about 0.7, as did Ge₂Sb₂Te₅, the best-measured film, while one laboratory's films and two Te-rich glasses mostly read high. It followed the changes among bulk Ge–Ga–Se glasses, but among like tellurides it did worse than assuming none. Other temperatures are unchecked, and many such glasses soften or crystallise below 600 K.", "at_300_k_w_per_m_k": 0.135, "along_x_y_and_z_at_300_k_w_per_m_k": [0.106, 0.167, 0.131], "by_temperature_w_per_m_k": {"100 K": 0.113, "150 K": 0.123, "200 K": 0.129, "250 K": 0.133, "300 K": 0.135, "400 K": 0.137, "500 K": 0.138, "600 K": 0.139}}, "dielectric_response": {"method": "Perturbation theory in r²SCAN+rVV10 by our DFT code, on one shifted k-point, with the ions' part from the harmonic modes at Γ. One soft mode can dominate that part in a cell.", "known_error": "These weren't checked against measurements, and defect levels in a quenched cell's gap can inflate them. In 99 chalcogenide cells the electronic constant was a median 6% above that of a method in VASP, and the static one 9%. In this cell, the program warned that the k-points may be too few for this response.", "electronic_dielectric_constant": 8.82, "static_dielectric_constant": 10.7, "mean_born_charges_e": {"Si": 1.08, "Te": -0.92}}, "run_times": ["r²SCAN+rVV10 relaxation, perturbation theory with a field and Allen–Feldman sums in our DFT code (100 atoms): 892 s on 16 vCPUs (AMD EPYC)."]}